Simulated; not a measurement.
{"formula": "CsRbOsO4", "space_group": "I-4", "property": "band gap", "method": {"name": "HSE06, without phonons or spin–orbit coupling, but for the values that name the coupling", "program": "dft", "known_error": "In our tests on 13 compounds of Ru, Rh or Os without moments, to which it gave under 2.3 eV, HSE06's gap was always wider than the measured one, by 0.35 eV on average."}, "notes": ["If this gap lies between the filled and the empty d levels of Os, excitations within that shell can absorb light far below it.", "HSE06's band edges were sought on its k-mesh, at points where the ground state's bands lie at or near their edges, and where its own levels pointed to a narrower gap. So a place that symmetry doesn't fix is usually taken from those bands, and is only rough.", "The change that spin–orbit coupling makes to the gap is from HSE06 made self-consistent with it.", "Coordinates of k are in the reciprocal axes of the conventional cell."], "values": {"band_gap_eV": 2.87, "gap_type": "indirect", "valence_top_at": "zone-boundary point k = (0.5, 0.5, 0.5)", "conduction_bottom_at": "zone-boundary point k = (0, 0, 1)", "least_direct_gap_eV": 3.06, "least_direct_gap_at": "near k = (0.05, 0.52, 0)", "band_gap_with_spin_orbit_eV": 2.83, "least_direct_gap_with_spin_orbit_eV": 2.93}, "structure": {"cell": {"a": 6.656, "c": 8.174}, "sites": [["Cs", "2a", 0, 0, 0], ["Rb", "2b", 0, 0, 0.5], ["Os", "2c", 0, 0.5, 0.25], ["O", "8g", 0.1677, 0.3077, 0.3129]], "relaxed_in": "r²SCAN+rVV10", "starting_structure": "a calculated one from the Alexandria database"}, "ground_state": {"method": "r²SCAN+rVV10", "program": "dft", "energy_above_hull_meV_per_atom": 97, "band_gap_eV": 1.81, "band_gap_with_spin_orbit_eV": 1.76, "magnetic_order": "none"}, "run_times": {"this_property": ["HSE06 single point with band energies, 2 runs (7 atoms): 10 s (3×3×3 k-mesh, bands at 3 k-points) and 11 s (4×4×4 k-mesh, bands at 2 k-points) on 16 vCPUs (Intel Xeon).", "HSE06+SOC single point with band energies (7 atoms, 3×3×3 k-mesh, bands at 3 k-points): 51 s on 16 vCPUs (Intel Xeon).", "Together these used 19 vCPU-minutes."]}}